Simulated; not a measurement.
{"formula": "Cu2ZnSiSe4", "space_group": "Pmn2_1", "property": "core-level shift in X-ray photoemission", "of": {"line": "Se 3d", "reference": "2H-NbSe₂, in space group 194"}, "method": {"name": "r²SCAN without spin–orbit coupling, with a core electron taken out of one atom in a supercell of 32 atoms, and the valence electrons relaxed (ΔSCF). Our own script subtracts the reference crystal's result", "program": "VASP 6.6.1, with our DFT code and pydefect 0.10.1 for a charged supercell's images", "known_error": "In our tests on 31 lines of mostly covalent crystals with a gap and no oxygen or halogen, it missed the measured shifts by 0.3 eV on average, usually too high, and by about 0.9 in diamond, AlN and ZnS, while in ionic oxides most shifts were about 1 eV too high."}, "notes": ["The hole leaves the supercell charged. The screening part includes a correction of +0.30 eV for its periodic images, with the electrons' permittivity of 7.7 to 8.3 that our DFT code gives in r²SCAN.", "Counted from the valence band's top, as the known error's measurements of such crystals are too, a shift tells as much of that top as of the atom's charge. Counted from the Fermi level, as most spectra are, the line would lie higher by up to that top's real distance from the conduction band. The top is r²SCAN's, whose error differs between kinds of state, so a small shift between two crystals with unlike tops may be the functional's.", "The sites of Se are numbered as the structure lists them, and a value without a site is the mean over its atoms.", "A positive shift is a higher binding energy than the reference's. The initial-state part is from the level's depth in the ground state, and the screening part is positive where the hole is screened less well than in the reference. Satellites, vibrations and surfaces are left out.", "The level's depth is from the crystal's own cell, and the screening part from two runs of the supercell with the same settings, with the hole and without. There the hole's atom is a species of its own, and the others may have softer PAW files.", "The reference was calculated at its measured structure.", "The remaining notes are on the crystal's structure and ground state.", "r²SCAN puts Cu's and Ag's filled d levels too high, so such a compound's gap is typically 0.6 to 1.1 eV too narrow, and can close."], "structure": {"cell": {"a": 7.738, "b": 6.772, "c": 6.452}, "sites": [["Cu", "4b", 0.2478, 0.1732, 0], ["Zn", "2a", 0, 0.3484, 0.4899], ["Si", "2a", 0, 0.6688, 0.99], ["Se", "2a", 0, 0.3494, 0.8726], ["Se", "2a", 0, 0.6813, 0.3472], ["Se", "4b", 0.2399, 0.8369, 0.8704]], "relaxed_in": "r²SCAN", "starting_structure": "a calculated one from the Materials Project"}, "values": {"binding_energy_from_the_valence_band_top_eV": 54.68, "binding_energy_shift_eV": 1.58, "initial_state_part_eV": 0.9, "screening_part_eV": 0.68, "binding_energy_from_the_valence_band_top_by_site_eV": {"Se1": 54.67, "Se2": 54.65, "Se3": 54.69}, "binding_energy_shift_by_site_eV": {"Se1": 1.57, "Se2": 1.55, "Se3": 1.59}, "initial_state_part_by_site_eV": {"Se1": 0.88, "Se2": 0.86, "Se3": 0.92}, "screening_part_by_site_eV": {"Se1": 0.69, "Se2": 0.7, "Se3": 0.67}, "counted_from": "the valence band's top", "reference_counted_from": "the Fermi level"}, "ground_state": {"method": "r²SCAN", "program": "our DFT code", "energy_above_hull_meV_per_atom": 4, "magnetic_order": "none"}, "run_times": {"this_property": ["Our DFT code, r²SCAN DFPT permittivity and Born charges with their ground state (16 atoms, 96 k-points, 1,440-point k-mesh for the field's response in a reduced basis): 8.5 min on 16 vCPUs (AMD EPYC).", "pydefect, image-charge correction: 2 s on 4 vCPUs (Intel Xeon).", "Its runs, timed or not, include those on its reference."]}}